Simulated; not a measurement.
{"formula": "HfNI", "space_group": "R-3m", "property": "Bader charges", "method": {"name": "r²SCAN+rVV10, with Bader's analysis of the density", "program": "our DFT code", "known_error": "In our tests on over 100 crystals, our DFT code's and VASP's mean charges of an element differed by 0.01 e in the median, and by about 0.3 e at most, in perchlorates, where our DFT code's match a calculation with all the electrons."}, "notes": ["A Bader charge is not an oxidation state: in a salt it's usually smaller, and in an alloy it also counts how the atoms share the space.", "Our own script averages the atoms' charges, and gives any maximum of the density on a bond between two like atoms of a non-metal or metalloid to those atoms.", "The values leave out spin–orbit coupling.", "The remaining notes are on the crystal's structure and ground state.", "A real form can lie above another if it is made at high pressure or temperature. DFT can also misrank two forms, as r²SCAN puts rutile above anatase, and hcp Co above bcc.", "The gap in r²SCAN+rVV10 is typically 20 to 30% too narrow, by our tests.", "With spin–orbit coupling a gap in r²SCAN+rVV10 is usually too narrow, so it needn't be nearer the real one than the gap without."], "caution": "The crystal's structure or ground state is in some doubt; see the notes after the results.", "structure": {"cell": {"a": 3.688, "c": 31.475}, "sites": [["Hf", "6c", 0, 0, 0.2068], ["N", "6c", 0, 0, 0.1392], ["I", "6c", 0, 0, 0.3901]], "relaxed_in": "r²SCAN+rVV10", "starting_structure": "a calculated one from the Materials Project"}, "values": {"mean_charges_e": {"Hf": 2.34, "N": -1.75, "I": -0.58}, "mean_basin_volumes_Å3": {"Hf": 11.6, "N": 13.7, "I": 36.4}}, "ground_state": {"method": "r²SCAN+rVV10", "program": "our DFT code", "energy_above_hull_meV_per_atom": 40, "magnetic_order": "none"}, "notes_on_the_results": {"notes": ["The remaining notes are on the crystal's structure and ground state.", "The crystal lies 40 meV per atom above another structure of this formula, one built by analogy with a form of ZrNI, in space group Pmmn."]}, "run_times": {"this_property": ["Our DFT code, r²SCAN+rVV10 single point with Bader charges (6 atoms, 432 k-points): 13 s on 4 vCPUs (AMD EPYC)."]}}